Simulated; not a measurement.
{"material": "perovskite BaTiO₃ with 4 Nd for Ba and 4 Al for Ti in 8 formula units, with its cations in a quasi-random order, stress-free", "wanted": "its permittivity, soft modes and gap, as a capacitor's dielectric", "series": ["perovskite ATiO₃ with 4 Nd for A and 4 Al for Ti in 8 formula units, with its cations in a quasi-random order, stress-free: A changes", "perovskite BaTiO₃ with 4 M for Ba and 4 Al for Ti in 8 formula units, with its cations in a quasi-random order, stress-free: M changes", "perovskite BaTiO₃ with n times 1 Nd for Ba and 1 Al for Ti, with its cations in a quasi-random order, stress-free: the share changes"], "method": "Plane-wave PAW DFT in VASP 6.6.1 (a patched build, r10), at 0 K and without spin, in a neutral periodic cell, Ba₄Nd₄Ti₄Al₄O₂₄. It has a cutoff of 600 eV, mostly the GW potentials, a correction for Pulay stress, and 8 k-points, moved a quarter of a step off Γ. The 4f shell of Nd is held in the core. Its cations' order is the one in that cell whose pair correlations are nearest to a random alloy's. The learned potential PET-MAD searched for distortions from 34 shaken starts, and PBEsol relaxed its lowest 3 minima and went on from the lowest. As the cell repeats, its added Nd and Al atoms form an endless network of sites under 4 Å apart. Each functional relaxed the atoms and the lattice itself, and went on downhill wherever a vibration at Γ was unstable, alone or with a strain, whose stiffness was taken from the learned potential. So only distortions with this cell's period were tried. Force constants are by central differences: along all 117 directions in PBEsol, and along the soft and polar ones (14 in r²SCAN+rVV10 and 15 in the LDA) in the others, with PBEsol's between the rest. Optical permittivities and Born charges are by perturbation theory, which VASP doesn't have for meta-GGAs. So each permittivity that is labelled r²SCAN+rVV10 has that functional's structure and forces, but PBEsol's optical part and Born charges on that structure. For fields of 1 MV/cm, the atoms are relaxed at fixed strain under the field's forces on their zero-field Born charges, with the symmetry that the field leaves. Gaps are on a finer mesh through Γ. A hybrid's is for the r²SCAN+rVV10 structure, as PBEsol's gap there plus the hybrid's change from it on a coarse mesh. The dielectric-dependent hybrid is PBE0 with its share of exact exchange set to 1 over PBEsol's mean optical permittivity there.", "definitions": "Permittivities are relative and at fixed strain, for one domain with classical ions at 0 K, and have no part from moving walls, hopping defects or carriers. a, b and c are the conventional axes of the ideal perovskite structure, as this cell deforms them. Where it shears them, values along a, b and c are along the three perpendicular directions that lie nearest to them. A mean is a third of the trace. A numerical range is for every force constant being 0.1 eV/Å² stiffer or softer, and a permittivity is given as over a value where a direction that carries a dipole is too flat to resolve. The permittivity between two fields is the change in electric displacement over the change in field, each applied to the relaxed cell. An axis's soft mode is the lowest transverse vibration that gives at least a tenth of the ions' permittivity along it, or else the one that gives most. Where several give about a tenth, a slight change in the forces can change which that is. A negative frequency is an imaginary one. A polar distortion is one that allows a polarisation which the ions on their ideal sites wouldn't, and may be only a dopant's off-centring. Shifts are from the nearest ideal sites, less the anions' mean shift. Their polarisation has no part from the electrons, and includes that of the atoms that move around a dopant or vacancy, which isn't ferroelectricity. Space groups hold within 0.012 Å, and coordinations are Hoppe's effective ones. A cell's framework is the bonds of the cations on Ti's sites, up to 1.3 times each one's mean length. The cell counts as its phase while it keeps most of the ideal framework's bonds, gains few others, and keeps roughly its shape, so it may be tilted, distorted, or rebuilt around a dopant.", "known_errors": ["Against measurements, where the first method is judged by marks that were set beforehand. In these checks alone, a cell with any polar distortion counts as having a 1/ε of 0, since none of the measured crystals is ferroelectric.", "1/ε of titanates and KTaO₃ at room temperature, in r²SCAN+rVV10, PBEsol and the LDA: 5 values are off by a mean 46%, 61% and 32%, or with signs −43%, −61% and −12% (mark 20%). That misses. Scored again afterwards, with each polar cell's own permittivity: 5 values are off by a mean 36%, 42% and 32%, or with signs −33%, −41% and −12%.", "1/ε of rutile, titanates and BaZrO₃ under 50 K, in r²SCAN+rVV10, PBEsol and the LDA: 6 values are off by a mean 32%, 49% and 31%, or with signs −27%, −49% and −2.7% (mark 20%). That misses.", "1/ε between undoped oxides or their axes, in r²SCAN+rVV10, PBEsol and the LDA: 20 changes are off by 23%, 24% and 26% of their mean size (mark 50%); the sign is right in 20, 20 and 20 of 20 (mark 80%). That passes. Scored again afterwards, with each polar cell's own permittivity: 20 changes are off by 24%, 26% and 26% of their mean size; the sign is right in 20, 19 and 20 of 20.", "1/ε with doping or alloying, in rutile, perovskites and MgO, where Al in rutile has only a sign, in r²SCAN+rVV10, PBEsol and the LDA: 7 changes are off by 132%, 122% and 136% of their mean size (mark 50%); the sign is right in 8, 5 and 7 of 10 (mark 80%). That misses. Scored again afterwards, with each polar cell's own permittivity: 7 changes are off by 62%, 72% and 63% of their mean size; the sign is right in 8, 6 and 7 of 10.", "Whether a crystal, alloy or strained film is ferroelectric when cold, in r²SCAN+rVV10, PBEsol and the LDA: it's right in 17, 15 and 17 of 19 (mark 80%). That passes.", "SrTiO₃'s permittivity between ±1 MV/cm at room temperature, from a fit that is probably extrapolated, and which of two directions in rutile a field lowers more, in r²SCAN+rVV10, PBEsol and the LDA: 1 value is off by 39%, 54% and 17%, or with signs 39%, 54% and 17% (mark 30%); the sign is right in 1, 1 and 1 of 1 (mark 100%). That misses.", "Undoped oxides' soft modes at room temperature, in r²SCAN+rVV10, PBEsol and the LDA: 11 values are off by a mean 17%, 27% and 15%, or with signs −14%, −27% and −9% (mark 15%). That misses.", "Undoped oxides' lattice constants at room temperature, in r²SCAN+rVV10, PBEsol and the LDA: 12 values are off by a mean 0.2%, 0.3% and 1.2%, or with signs −0.2%, −0.3% and −1.2% (mark 0.5%). That passes.", "Undoped oxides' optical permittivity, which for the first method is PBEsol's on its structure, in r²SCAN+rVV10, PBEsol and the LDA: 7 values are off by a mean 15%, 16% and 15%, or with signs 15%, 16% and 15% (mark 10%). That misses.", "Undoped oxides' gaps, mostly optical ones, in HSE06, the dielectric-dependent hybrid, r²SCAN+rVV10, PBEsol and the LDA: 18 values are off by a mean 8%, 6%, 29%, 42% and 40%, or with signs −2.6%, 3.0%, −29%, −42% and −40% (mark 10%); 11 changes are off by 38%, 20%, 38%, 48% and 43% of their mean size (mark 50%); the sign is right in 10, 11, 10, 9 and 10 of 11 (mark 80%). That passes.", "A ferroelectric cell's permittivity is that of one frozen domain. So a dopant or strain that makes it more polar can lower it here, and yet raise it at room temperature, by bringing the Curie point nearer. No such permittivity has a check against measurements.", "A finer k-mesh moved a soft mode's force constant by up to 0.1 eV/Å² in rutile, anatase and SrTiO₃, which is about 3% of a permittivity of 100, and 30% of one of 1,000. Equivalent axes can differ by as much. Four cases were repeated whole on finer meshes, which moved their gaps by under 1%.", "In the first 63 repeats in Quantum ESPRESSO, with other potentials, PBEsol's 1/ε differed by a median 3%. Soft crystals differed more: KTaO₃'s permittivity was about 330 here and 2,500 there, and BaO's 109 and 75.", "A doped cell is one arrangement, and not an average over them. So the arrangement, and the cell's shape, can decide the sign of a change, and of a trend with the share.", "The learned potential slightly favours polar forms. Of the first 135 cells that were searched again from another seed, two ended lower, by 1 and 4 meV per formula unit. "], "static_permittivity_along_a_b_c": {"r²SCAN+rVV10": [54.4, 54.4, 75.8], "PBEsol": [57.3, 57.3, 72.2], "LDA": [47.5, 47.5, 56.7]}, "mean_static_permittivity": {"r²SCAN+rVV10": 61.5, "PBEsol": 62.3, "LDA": 50.6}, "principal_static_permittivities": {"r²SCAN+rVV10": [49.6, 57.3, 77.6], "PBEsol": [52.1, 58.7, 76.1], "LDA": [43.7, 48.1, 59.9]}, "optical_permittivity_along_a_b_c": {"PBEsol on the r²SCAN+rVV10 structure": [5.53, 5.53, 5.47], "PBEsol": [5.51, 5.51, 5.43], "LDA": [5.5, 5.5, 5.42]}, "along c (the most polarisable axis in PBEsol)": {"static_permittivity's_numerical_range": {"r²SCAN+rVV10": [72.0, 80.6], "PBEsol": [69.2, 75.5], "LDA": [55.0, 58.6]}, "permittivity_between_fields_of_±1_MV_per_cm": {"r²SCAN+rVV10": 74.1, "PBEsol": 68.8, "LDA": 55.7}, "polarisation_gained_in_each_field_uC_per_cm2": {"r²SCAN+rVV10": [6.85, 6.09], "PBEsol": [6.52, 5.49], "LDA": [5.05, 4.64]}, "energy_stored_in_each_field_J_per_cm3": {"r²SCAN+rVV10": [3.45, 2.94], "PBEsol": [3.22, 2.62], "LDA": [2.53, 2.27]}}, "soft_mode_along_a_b_c_per_cm": {"r²SCAN+rVV10": [86, 86, 68], "PBEsol": [84, 84, 84], "LDA": [160, 160, 96]}, "its_share_of_the_ions'_permittivity": {"r²SCAN+rVV10": [0.11, 0.11, 0.12], "PBEsol": [0.1, 0.1, 0.12], "LDA": [0.18, 0.18, 0.19]}, "the_cell's_lowest_and_highest_optical_vibration_per_cm": {"PBEsol": [60, 795]}, "gap_eV": {"r²SCAN+rVV10": 2.67, "PBEsol": 2.37, "LDA": 2.36, "HSE06": 3.83, "dielectric-dependent hybrid": 3.96}, "dielectric-dependent_hybrid's_share_of_exact_exchange": 0.182, "space_group": {"r²SCAN+rVV10": "Cc, barely polar", "PBEsol": "Cc, whose arrangement is itself polar", "LDA": "Cc, whose arrangement is itself polar"}, "a_b_c_A": {"r²SCAN+rVV10": [3.868, 3.868, 3.881], "PBEsol": [3.863, 3.863, 3.871], "LDA": [3.831, 3.831, 3.839]}, "angles_deg": {"r²SCAN+rVV10": [90.0, 90.0, 90.1], "PBEsol": [90.0, 90.0, 90.2], "LDA": [90.0, 90.0, 90.2]}, "volume_per_formula_unit_A3": {"r²SCAN+rVV10": 58.05, "PBEsol": 57.77, "LDA": 56.35}, "mean_polar_shift_of_Ti_along_a_b_c_A": {"r²SCAN+rVV10": [0.001, 0.001, -0.005], "PBEsol": [-0.002, -0.002, -0.007], "LDA": [-0.001, -0.001, -0.007]}, "polarisation_of_the_ions'_shifts_by_formal_charges_uC_per_cm2": {"r²SCAN+rVV10": 0.9, "PBEsol": 1.9, "LDA": 1.7}, "mean_angle_at_the_anions_that_join_octahedra_deg": {"r²SCAN+rVV10": 171.5, "PBEsol": 169.4, "LDA": 169.8}, "what_explains_them_in_r²SCAN+rVV10": {"by_element": {"Ba": {"mean_bond_A": 2.781, "shortest_bond_A": 2.684, "coordination": 11.6, "largest_shift_A": 0.06, "mean_PBEsol_born_charge_along_a_b_c_e": [2.87, 2.87, 2.92]}, "Nd": {"mean_bond_A": 2.64, "shortest_bond_A": 2.523, "coordination": 11.0, "largest_shift_A": 0.16, "mean_PBEsol_born_charge_along_a_b_c_e": [4.26, 4.26, 4.18]}, "Ti": {"mean_bond_A": 1.95, "shortest_bond_A": 1.915, "coordination": 6.0, "largest_shift_A": 0.02, "mean_PBEsol_born_charge_along_a_b_c_e": [6.25, 6.25, 6.07]}, "Al": {"mean_bond_A": 1.933, "shortest_bond_A": 1.896, "coordination": 6.0, "largest_shift_A": 0.03, "mean_PBEsol_born_charge_along_a_b_c_e": [3.45, 3.45, 3.43]}, "O": {"largest_shift_A": 0.28, "mean_PBEsol_born_charge_along_a_b_c_e": [-2.8, -2.8, -2.77]}}, "framework's_bonds": {"ideal": 48, "lost": 0, "new": 0}, "valence_edge": {"over_the_mean_potential_at_the_oxygen_cores_eV": 122.1, "elements'_shares": {"O": 0.96}}, "conduction_edge": {"over_the_mean_potential_at_the_oxygen_cores_eV": 124.76, "elements'_shares": {"Ti": 0.89, "O": 0.08}}}, "changes": {"from": "perovskite BaTiO₃, stress-free", "1000 over the mean static permittivity": {"r²SCAN+rVV10": -4.2, "PBEsol": -1.8, "LDA": 8.6, "methods_agree_on_the_sign": "no"}, "the permittivity between fields of ±1 MV/cm along the most polarisable axis": {"r²SCAN+rVV10": 20.7, "PBEsol": 2.4, "LDA": -203.3, "methods_agree_on_the_sign": "no"}, "the gap, in eV": {"r²SCAN+rVV10": -0.08, "PBEsol": 0.05, "LDA": 0.23, "HSE06": -0.04, "dielectric-dependent hybrid": 0.08, "methods_agree_on_the_sign": "no"}}, "r²SCAN+rVV10_structure": {"cell_A": [[7.735, -0.009, -0.001], [-0.009, 7.735, -0.001], [-0.001, -0.001, 7.761]], "fractional_positions": {"Ba": "0.9980 0.9950 0.9997; 0.9950 0.9980 0.4997; 0.9940 0.5058 0.0003; 0.5058 0.9940 0.5003", "Nd": "0.9819 0.5105 0.4991; 0.5105 0.9819 0.9991; 0.5036 0.5089 0.0015; 0.5089 0.5036 0.5015", "Ti": "0.2526 0.2517 0.2490; 0.2517 0.2526 0.7490; 0.2504 0.7471 0.7498; 0.7471 0.2504 0.2498", "Al": "0.2524 0.7464 0.2500; 0.7464 0.2524 0.7500; 0.7477 0.7478 0.2499; 0.7478 0.7477 0.7499", "O": "0.2844 0.2367 0.0004; 0.9997 0.2594 0.2436; 0.2558 0.9994 0.2570; 0.2367 0.2844 0.5004; 0.9994 0.2558 0.7570; 0.2594 0.9997 0.7436; 0.2593 0.7628 0.0012; 0.0004 0.7360 0.2651; 0.2657 0.5014 0.2298; 0.2607 0.7170 0.4983; 0.9981 0.7404 0.7368; 0.2610 0.5008 0.7718; 0.7170 0.2607 0.9983; 0.5008 0.2610 0.2718; 0.7404 0.9981 0.2368; 0.7628 0.2593 0.5012; 0.5014 0.2657 0.7298; 0.7360 0.0004 0.7651; 0.7381 0.7410 0.9996; 0.5003 0.7450 0.2361; 0.7401 0.5030 0.2608; 0.7410 0.7381 0.4996; 0.5030 0.7401 0.7608; 0.7450 0.5003 0.7361"}}, "run_times": ["a search with the learned potential PET-MAD, 3 runs (20 to 40 atoms): 71 to 189 s each on 16 vCPUs (AMD EPYC).", "PBEsol relaxation in VASP, 4 runs (40 atoms): 367 to 633 s each on 32 vCPUs (AMD EPYC).", "PBEsol forces on displaced atoms in VASP, 7 runs (40 atoms): 1,259 to 1,500 s each on 32 vCPUs (AMD EPYC, Intel Xeon).", "r²SCAN+rVV10 relaxation in VASP, 2 runs (40 atoms): 651 to 1,801 s each on 32 vCPUs (AMD EPYC).", "PBEsol permittivity and Born charges by perturbation theory in VASP, 2 runs (40 atoms): 1,185 to 1,538 s each on 32 vCPUs (AMD EPYC).", "r²SCAN+rVV10 forces on displaced atoms in VASP, 5 runs (40 atoms): 555 to 993 s each on 32 vCPUs (AMD EPYC, Intel Xeon).", "r²SCAN+rVV10 relaxation under constant forces in VASP, 3 runs (40 atoms): 1,090 to 1,479 s each on 32 vCPUs (AMD EPYC, Intel Xeon).", "r²SCAN+rVV10 levels on a fine mesh in VASP (40 atoms): 600 s on 32 vCPUs (AMD EPYC).", "PBEsol relaxation under constant forces in VASP, 2 runs (40 atoms): 301 to 351 s each on 32 vCPUs (AMD EPYC).", "PBEsol levels on a fine mesh in VASP, 2 runs (40 atoms): 336 to 467 s each on 32 vCPUs (AMD EPYC, Intel Xeon).", "LDA relaxation in VASP (40 atoms): 437 s on 32 vCPUs (AMD EPYC).", "LDA forces on displaced atoms in VASP, 3 runs (40 atoms): 148 to 1,771 s each on 32 vCPUs (AMD EPYC, Intel Xeon).", "LDA permittivity and Born charges by perturbation theory in VASP (40 atoms): 1,532 s on 32 vCPUs (AMD EPYC).", "LDA relaxation under constant forces in VASP, 2 runs (40 atoms): 317 to 362 s each on 32 vCPUs (AMD EPYC).", "LDA levels on a fine mesh in VASP (40 atoms): 512 s on 32 vCPUs (AMD EPYC).", "HSE06 single point in VASP, 3 runs (20 to 40 atoms): 289 to 906 s each on 32 vCPUs (AMD EPYC).", "dielectric-dependent hybrid single point in VASP (40 atoms): 589 s on 32 vCPUs (AMD EPYC).", "PBEsol relaxation in VASP, 6 runs (20 atoms): 75 to 265 s each on 16 vCPUs (AMD EPYC, Intel Xeon).", "PBEsol forces on displaced atoms in VASP, 4 runs (20 atoms): 328 to 845 s each on 16 vCPUs (AMD EPYC).", "r²SCAN+rVV10 relaxation in VASP, 4 runs (20 atoms): 366 to 1,280 s each on 16 vCPUs (AMD EPYC).", "PBEsol permittivity and Born charges by perturbation theory in VASP, 2 runs (20 atoms): 369 to 1,120 s each on 16 vCPUs (AMD EPYC, Intel Xeon).", "r²SCAN+rVV10 forces on displaced atoms in VASP, 8 runs (20 atoms): 351 to 859 s each on 16 vCPUs (AMD EPYC).", "LDA relaxation in VASP, 3 runs (20 atoms): 174 to 432 s each on 16 vCPUs (AMD EPYC, Intel Xeon).", "LDA forces on displaced atoms in VASP, 4 runs (20 atoms): 147 to 547 s each on 16 vCPUs (AMD EPYC, Intel Xeon).", "PBEsol levels on a fine mesh in VASP, 2 runs (20 atoms): 79 to 291 s each on 16 vCPUs (AMD EPYC)."]}